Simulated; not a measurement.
{"formula": "EuPd2(SO4)4", "space_group": "C2/m", "property": "band gap", "method": {"name": "HSE06, without phonons or spin–orbit coupling", "program": "dft", "known_error": "We have no test on trivalent europium, whose empty 4f level may set the gap, and in our tests on three chalcogenides of divalent europium, whose gaps start from 4f levels, HSE06 was 1 to 1.5 eV narrower than the measured gap."}, "notes": ["HSE06 with spin–orbit coupling isn't set up here for magnets.", "Spin–orbit coupling, which is left out, splits a partly filled f shell, and may change this gap markedly.", "Coordinates of k are in the reciprocal axes of the conventional cell.", "The remaining notes are on the crystal's structure and ground state.", "r²SCAN can make the volume of a compound of divalent Eu 5% too small. It also binds trivalent Eu too weakly, by about 0.6 eV for each Eu atom beyond its usual error, in our test against measurement.", "r²SCAN can choose the wrong magnetic order in a metal."], "caution": "Some of these results are doubtful; see the notes after them.", "values": {"band_gap_eV": 0.32, "gap_type": "direct", "valence_top_at": "zone-boundary point k = (0.5, 0.5, 0)", "conduction_bottom_at": "zone-boundary point k = (0.5, 0.5, 0)", "least_direct_gap_eV": 0.32, "band_gap_with_spin_orbit_eV": null}, "structure": {"cell": {"a": 8.987, "b": 8.98, "c": 8.665, "beta": 111.18}, "sites": [["Eu", "2a", 0, 0, 0], ["Pd", "2c", 0, 0, 0.5], ["Pd", "2d", 0, 0.5, 0.5], ["S", "8j", 0.162, 0.249, 0.7385], ["O", "8j", 0.0164, 0.3473, 0.6699], ["O", "8j", 0.1396, 0.1576, 0.8666], ["O", "8j", 0.1674, 0.1535, 0.5971], ["O", "8j", 0.1934, 0.162, 0.2058]], "relaxed_in": "r²SCAN", "starting_structure": "a guess, made by putting other elements into another crystal's structure, and relaxing or resizing it with learned potentials"}, "ground_state": {"method": "r²SCAN", "program": "dft", "energy_above_hull_meV_per_atom": 6, "band_gap_eV": 0.0, "magnetic_order": "ferrimagnetic"}, "notes_on_the_results": {"notes": ["Both edges belong to the majority spin.", "The valence bands are as high at a point near k = (0, 0.5, 0.46), to within 0.01 eV.", "HSE06 can hold up moments and open a false gap in a compound of a 4d or 5d metal that is really a metal, as many ruthenates and molybdates are.", "The remaining notes are on the crystal's structure and ground state.", "Its Eu has a moment of about 6 μB, which marks it as trivalent, or nearly so. The real trivalent ion has no moment in its ground state, since its orbital moment, which is left out here, cancels its spin. r²SCAN also puts its one empty majority-spin 4f level at or just above the Fermi level, which closes any real gap or makes it far too narrow.", "r²SCAN puts europium's filled 4f states too high, which often closes a gap, and then makes its magnetic order unreliable. In that functional the crystal's electrons nearly fill whole bands, so the real one may well be a semiconductor."]}, "run_times": {"this_property": ["HSE06 single point with band energies, 3 runs (23 atoms, 45 k-points, spin-polarised): from 61 s (bands at 7 k-points) to 2.9 min (bands at 14 k-points) on 16 vCPUs, summing to 6.6 min.", "PBEsol+U single point, 2 runs (23 atoms, 9 k-points, spin-polarised): 19 to 23 s each on 4 vCPUs (Intel Xeon).", "PBEsol+U search for the lowest filling of the orbitals (23 atoms, 9 k-points, spin-polarised, light settings): 2.7 min on 4 vCPUs (Intel Xeon).", "Together these used 2.0 vCPU-hours."]}}